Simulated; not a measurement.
{"formula": "CaHf7O15", "space_group": "P-1", "property": "refractive index and optical absorption", "method": {"name": "r²SCAN by independent particles, moved to HSE06's gap, without excitons, local fields, phonons or spin–orbit coupling", "program": "dft", "known_error": "In our tests on 54 crystals with direct gaps over 1.2 eV, it missed the refractive index measured below the gap by 3% on average, while Abbe numbers were about a quarter too high, and absorption near the edge was often only half the measured."}, "notes": ["The remaining notes are on the crystal's structure and ground state.", "The gap in r²SCAN is typically 20 to 30% too narrow, by our tests."], "structure": {"cell": {"a": 7.09, "b": 7.469, "c": 10.26, "alpha": 92.96, "beta": 90.2, "gamma": 90.66}, "sites": [["Ca", "2i", 0.005, 0.2736, 0.2438], ["Hf", "2i", 0.0063, 0.234, 0.7395], ["Hf", "2i", 0.242, 0.0217, 0.99], ["Hf", "2i", 0.2412, 0.0274, 0.4768], ["Hf", "2i", 0.2528, 0.4813, 0.512], ["Hf", "2i", 0.2544, 0.4807, 0.9893], ["Hf", "2i", 0.4844, 0.2359, 0.7352], ["Hf", "2i", 0.4976, 0.7743, 0.7615], ["O", "2i", 0.027, 0.9718, 0.1184], ["O", "2i", 0.0341, 0.555, 0.1181], ["O", "2i", 0.0354, 0.9691, 0.6149], ["O", "2i", 0.0434, 0.5587, 0.3884], ["O", "2i", 0.24, 0.2495, 0.6201], ["O", "2i", 0.2478, 0.2385, 0.8635], ["O", "2i", 0.253, 0.8481, 0.3169], ["O", "2i", 0.2729, 0.2596, 0.1066], ["O", "2i", 0.2727, 0.7503, 0.9205], ["O", "2i", 0.2794, 0.2542, 0.3706], ["O", "2i", 0.2802, 0.6515, 0.6679], ["O", "2i", 0.4476, 0.9718, 0.6222], ["O", "2i", 0.4567, 0.5958, 0.4069], ["O", "2i", 0.4725, 0.5493, 0.1257], ["O", "2i", 0.4797, 0.9806, 0.126]], "relaxed_in": "r²SCAN", "starting_structure": "a calculated one from the Open Quantum Materials Database"}, "values": {"refractive_index_at_long_wavelengths": 2.05, "electronic_permittivity": 4.19, "refractive_index_at_589_nm": 2.08, "refractive_index_at_589_nm_by_polarisation": {"at 30° from b": 2.05, "at 31° from a": 2.09, "perpendicular to the ab plane": 2.1}, "birefringence_at_long_wavelengths": 0.046, "birefringence_at_589_nm": 0.05, "abbe_number": 48, "onset_of_direct_absorption_at_1_per_μm_eV": 5.88, "onset_above_band_gap_eV": 0.18, "onset_of_direct_absorption_at_10_per_μm_eV": 6.46, "direct_absorption_at_589_nm_per_μm": 0, "efficiency_of_an_ideal_solar_cell_0.5_μm_thick_by_direct_absorption_percent": 0.0}, "ground_state": {"method": "r²SCAN", "program": "dft", "energy_above_hull_meV_per_atom": 64, "magnetic_order": "none"}, "notes_on_the_results": {"notes": ["Every transition is moved up by 1.11 eV, which makes the least direct gap 5.71 eV, as in HSE06. That is also its band gap.", "The transition across r²SCAN's least direct gap, at Γ, is weak: its Kane energy 2|p|²/m is 0.16 eV, as a mean over polarisations. That is summed over the 2 transitions within about 0.03 eV of the lowest. The first transition at that point whose mean Kane energy is 1 eV or more lies 1.18 eV higher.", "Some polarisation reaches 1 per μm at 5.77 eV, and at 6.11 eV all of them do, a spread of 0.34 eV. The first polarisation lies at 24° from c and the last at 20° from a, 63° apart.", "Up to 13 eV, the mean ε₂, smoothed by 0.1 eV, has a peak of 6.4 at 10.5 eV.", "The onsets share the error of HSE06's gap. In our tests on crystals other than halides to which it gave 4 to 6 eV, HSE06 missed 14 measured band gaps by 0.4 eV on average, nearly always too narrow, and 28 edges of absorption by as much, either way."]}, "run_times": {"this_property": ["HSE06 single point with band energies (46 atoms, 12 k-points, bands at 6 k-points): 68 s on 32 vCPUs (Intel Xeon).", "r²SCAN single point with independent-particle optics (46 atoms, 36 k-points, 18-point k-mesh for the optics, 485 bands, k·p interpolation between the k-points): 1.9 min on 16 vCPUs (AMD EPYC).", "r²SCAN single point with independent-particle optics (46 atoms, 36 k-points, 1 k-point for the optics, 160 empty bands): 52 s on 16 vCPUs (AMD EPYC).", "Together these used 81 vCPU-minutes."]}}